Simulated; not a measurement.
{"series": "Guests on As's site in AlAs (F-43m)", "what_changes": "the guest", "about": "These values are gathered from the members' own records, and the series may have further members that aren't given here. A pair of members is compared in the methods that have both. The methods disagree on it if two put it in opposite orders, each by more than any stated margin, and it's otherwise too close to tell if one is within that margin. Signs are counted likewise. A percentage is null where the mean size is within the margin. Agreement between methods doesn't show that they're right.", "quantities": [{"quantity": "the donor level, at which it stops being positive, in eV below the conduction-band bottom", "methods_and_checks": ["Each member is one guest atom in a supercell at one k-point, corrected for the cell's size, and usually by a larger cell in r²SCAN, which in narrow gaps has four. With VASP its structures were searched for in PBEsol and relaxed in r²SCAN, with rVV10 where that is named. The hybrids HSE06 and DD-RSH-CAM, in our DFT code, start mainly from those and from each other's, and r²SCAN's levels are set against HSE06's band edges, so the three aren't independent. Spin–orbit coupling is left out. Where an element has several sites, members may be on different ones. A value that isn't settled is left out, and the members' own records have further doubts. On 104 measured levels r²SCAN was 14% of the gap off on average, which passed our mark. It missed on 3d metals on a site and in Ge. On 105 measured levels HSE06 was 13% of the gap off on average, which passed our mark. It missed on 3d metals on a site, on interstitials and in Ge. On 98 measured levels DD-RSH-CAM was 16% of the gap off on average, which passed our mark. It missed on 3d metals on a site, on interstitials, in Ge, on single acceptors, on interstitial hydrogen and on 3d metals. The tests of the method as it's run here weren't blind: the calculation, and our rules for which values count, were refined after results on those cases had been seen, though nothing was fitted to them. In earlier blind tests against measurement, all three passed our mark on hydrogen and missed it on single donors, and r²SCAN passed it on 3d metals and missed it on single acceptors. A level in the gap is never negative, so the tally of signs says nothing here."], "members": [{"member": "H", "note": "It is (+2/0) in each method.", "r²SCAN": 1.18, "HSE06": 1.19, "DD-RSH-CAM": 1.28}, {"member": "B", "note": "None is counted, though there may be one, in each method."}, {"member": "C", "note": "None was found in each method."}, {"member": "N", "note": "None was found in each method."}, {"member": "O", "note": "It isn't settled in r²SCAN.", "HSE06": 0.69, "DD-RSH-CAM": 0.81}, {"member": "F", "note": "It is (+2/0) in each method.", "r²SCAN": 1.23, "HSE06": 1.22, "DD-RSH-CAM": 1.32}, {"member": "Si", "note": "None is counted, though there may be one, in each method."}, {"member": "P", "note": "None was found in each method."}, {"member": "S", "note": "A hydrogen-like model gives it in r²SCAN and HSE06. It isn't settled in DD-RSH-CAM.", "r²SCAN": 0.04, "HSE06": 0.04}, {"member": "Cl", "note": "It is (+2/0) in each method.", "r²SCAN": 0.6, "HSE06": 0.63, "DD-RSH-CAM": 0.71}, {"member": "Ge", "note": "It isn't settled in r²SCAN.", "HSE06": 2.0, "DD-RSH-CAM": 2.04}, {"member": "Se", "note": "A hydrogen-like model gives it in r²SCAN and HSE06. It isn't settled in DD-RSH-CAM.", "r²SCAN": 0.04, "HSE06": 0.04}, {"member": "Br", "r²SCAN": 0.23, "HSE06": 0.27, "DD-RSH-CAM": 0.35}, {"member": "Sn", "r²SCAN": 1.73, "HSE06": 1.79, "DD-RSH-CAM": 1.83}, {"member": "Sb", "note": "None was found in r²SCAN and HSE06. It isn't settled in DD-RSH-CAM."}, {"member": "Te", "note": "A hydrogen-like model gives it in each method.", "r²SCAN": 0.04, "HSE06": 0.04, "DD-RSH-CAM": 0.04}, {"member": "I", "r²SCAN": 0.27, "HSE06": 0.3, "DD-RSH-CAM": 0.38}, {"member": "Bi", "note": "None is counted, though there may be one, in r²SCAN. It has no larger supercell.", "HSE06": 2.0, "DD-RSH-CAM": 2.04}], "agreement": {"margin": 0.05, "all methods": {"on_each_member's_sign": {"agree": 9, "disagree": 0, "too_close_to_tell": 3}, "on_each_pair's_order": {"agree": 54, "disagree": 0, "too_close_to_tell": 6}}, "DD-RSH-CAM against HSE06": {"on_each_member's_sign": {"agree": 9, "disagree": 0, "too_close_to_tell": 1}, "on_each_pair's_order": {"agree": 42, "disagree": 0, "too_close_to_tell": 3}, "mean_difference": 0.067, "mean_absolute_difference_as_percent_of_the_mean_size": 6.6, "mean_absolute_difference_in_changes_between_members_as_percent_of_their_mean_size": 4.7}, "r²SCAN against HSE06": {"on_each_member's_sign": {"agree": 6, "disagree": 0, "too_close_to_tell": 3}, "on_each_pair's_order": {"agree": 31, "disagree": 0, "too_close_to_tell": 5}, "mean_difference": -0.0178, "mean_absolute_difference_as_percent_of_the_mean_size": 3.3, "mean_absolute_difference_in_changes_between_members_as_percent_of_their_mean_size": 3.7}}}, {"quantity": "the acceptor level, at which it turns negative, in eV above the valence-band top", "methods_and_checks": ["Each member is one guest atom in a supercell at one k-point, corrected for the cell's size, and usually by a larger cell in r²SCAN, which in narrow gaps has four. With VASP its structures were searched for in PBEsol and relaxed in r²SCAN, with rVV10 where that is named. The hybrids HSE06 and DD-RSH-CAM, in our DFT code, start mainly from those and from each other's, and r²SCAN's levels are set against HSE06's band edges, so the three aren't independent. Spin–orbit coupling is left out. Where an element has several sites, members may be on different ones. A value that isn't settled is left out, and the members' own records have further doubts. On 104 measured levels r²SCAN was 14% of the gap off on average, which passed our mark. It missed on 3d metals on a site and in Ge. On 105 measured levels HSE06 was 13% of the gap off on average, which passed our mark. It missed on 3d metals on a site, on interstitials and in Ge. On 98 measured levels DD-RSH-CAM was 16% of the gap off on average, which passed our mark. It missed on 3d metals on a site, on interstitials, in Ge, on single acceptors, on interstitial hydrogen and on 3d metals. The tests of the method as it's run here weren't blind: the calculation, and our rules for which values count, were refined after results on those cases had been seen, though nothing was fitted to them. In earlier blind tests against measurement, all three passed our mark on hydrogen and missed it on single donors, and r²SCAN passed it on 3d metals and missed it on single acceptors. A level in the gap is never negative, so the tally of signs says nothing here."], "members": [{"member": "H", "r²SCAN": 1.72, "HSE06": 1.7, "DD-RSH-CAM": 1.78}, {"member": "B", "note": "It isn't settled in r²SCAN.", "HSE06": 0.35, "DD-RSH-CAM": 0.47}, {"member": "C", "note": "A hydrogen-like model gives it in each method.", "r²SCAN": 0.1, "HSE06": 0.1, "DD-RSH-CAM": 0.1}, {"member": "N", "note": "None was found in each method."}, {"member": "O", "note": "It isn't settled in r²SCAN.", "HSE06": 1.42, "DD-RSH-CAM": 1.47}, {"member": "F", "note": "None was found in HSE06. None is counted, though there may be one, in r²SCAN.", "DD-RSH-CAM": 2.18}, {"member": "Si", "note": "It rests on a trapped carrier's orbital in r²SCAN.", "r²SCAN": 0.57, "HSE06": 0.69, "DD-RSH-CAM": 0.79}, {"member": "P", "note": "None was found in each method."}, {"member": "S", "note": "None was found in r²SCAN and HSE06. It isn't settled in DD-RSH-CAM."}, {"member": "Cl", "note": "None was found in HSE06 and DD-RSH-CAM. None is counted, though there may be one, in r²SCAN."}, {"member": "Ge", "note": "It rests on a trapped carrier's orbital in r²SCAN.", "r²SCAN": 0.63, "HSE06": 0.45, "DD-RSH-CAM": 0.56}, {"member": "Se", "note": "None was found in r²SCAN and HSE06. It isn't settled in DD-RSH-CAM."}, {"member": "Br", "note": "None was found in each method."}, {"member": "Sn", "r²SCAN": 0.91, "HSE06": 0.82, "DD-RSH-CAM": 0.93}, {"member": "Sb", "note": "None was found in r²SCAN and HSE06. It isn't settled in DD-RSH-CAM."}, {"member": "Te", "note": "None was found in each method."}, {"member": "I", "note": "None is counted, though there may be one, in each method."}, {"member": "Bi", "note": "None was found in HSE06 and DD-RSH-CAM. None is counted, though there may be one, in r²SCAN. It has no larger supercell."}], "agreement": {"margin": 0.05, "all methods": {"on_each_member's_sign": {"agree": 7, "disagree": 0}, "on_each_pair's_order": {"agree": 20, "disagree": 1}}, "HSE06 against DD-RSH-CAM": {"on_each_member's_sign": {"agree": 7, "disagree": 0}, "on_each_pair's_order": {"agree": 21, "disagree": 0}, "mean_difference": -0.0814, "mean_absolute_difference_as_percent_of_the_mean_size": 9.3, "mean_absolute_difference_in_changes_between_members_as_percent_of_their_mean_size": 6.9}, "r²SCAN against DD-RSH-CAM": {"on_each_member's_sign": {"agree": 5, "disagree": 0}, "on_each_pair's_order": {"agree": 9, "disagree": 1}, "mean_difference": -0.046, "mean_absolute_difference_as_percent_of_the_mean_size": 8.9, "mean_absolute_difference_in_changes_between_members_as_percent_of_their_mean_size": 17.2}}}, {"quantity": "formation energy from the elements at 0 K, with the Fermi level in mid-gap, in eV", "methods_and_checks": ["The guest comes from its element at 0 K, and any atom that it replaces returns to its own, so no compound limits their chemical potentials. The Fermi level is in the middle of HSE06's gap, and each method has its own lowest charge there. The elements have r²SCAN's structures and magnetic orders in each method, but for weak moments and moves worth under 0.05 eV, and any change that r²SCAN found in a larger supercell is added in each. Unless it's noted otherwise, the r²SCAN and rev-vdW-DF2 values are VASP's, shifted by our DFT code's difference from it on single points in r²SCAN. The HSE06 value comes from the same code and supercells as its levels, with no dispersion forces. The rev-vdW-DF2 value comes from single points in VASP on r²SCAN's structures and spins, at each charge within 0.5 eV of the lowest in r²SCAN. HSE06's and rev-vdW-DF2's formation energies haven't been checked against measurements."], "members": [{"member": "H", "r²SCAN": 3.89, "HSE06": 3.87, "rev-vdW-DF2": 3.27}, {"member": "B", "r²SCAN": 3.39, "HSE06": 3.38, "rev-vdW-DF2": 2.87}, {"member": "C", "r²SCAN": 2.01, "HSE06": 2.11, "rev-vdW-DF2": 1.58}, {"member": "N", "r²SCAN": 0.25, "HSE06": 0.47, "rev-vdW-DF2": -0.24}, {"member": "O", "HSE06": -1.21}, {"member": "F", "r²SCAN": -1.05, "HSE06": -0.93, "rev-vdW-DF2": -1.45}, {"member": "Si", "r²SCAN": 2.07, "HSE06": 2.01, "rev-vdW-DF2": 1.79}, {"member": "P", "r²SCAN": -0.2, "HSE06": -0.2, "rev-vdW-DF2": -0.26}, {"member": "S", "r²SCAN": -0.56, "HSE06": -0.51, "rev-vdW-DF2": -0.66}, {"member": "Cl", "r²SCAN": 0.94, "HSE06": 1.09, "rev-vdW-DF2": 0.74}, {"member": "Ge", "r²SCAN": 1.82, "HSE06": 1.81, "rev-vdW-DF2": 1.62}, {"member": "Se", "r²SCAN": -0.37, "HSE06": -0.37, "rev-vdW-DF2": -0.34}, {"member": "Br", "r²SCAN": 1.35, "HSE06": 1.34, "rev-vdW-DF2": 1.28}, {"member": "Sn", "r²SCAN": 2.75, "HSE06": 2.68, "rev-vdW-DF2": 2.51}, {"member": "Sb", "r²SCAN": 0.98, "HSE06": 0.92, "rev-vdW-DF2": 1.03}, {"member": "Te", "r²SCAN": 0.44, "HSE06": 0.38, "rev-vdW-DF2": 0.52}, {"member": "I", "r²SCAN": 1.95, "HSE06": 1.88, "rev-vdW-DF2": 1.87}, {"member": "Bi", "note": "It has no larger supercell.", "r²SCAN": 1.79, "HSE06": 1.7, "rev-vdW-DF2": 1.77}], "agreement": {"margin": 0.1, "all methods": {"on_each_member's_sign": {"agree": 16, "disagree": 1}, "on_each_pair's_order": {"agree": 122, "disagree": 4, "too_close_to_tell": 10}}, "r²SCAN against HSE06": {"on_each_member's_sign": {"agree": 17, "disagree": 0}, "on_each_pair's_order": {"agree": 130, "disagree": 0, "too_close_to_tell": 6}, "mean_difference": -0.0106, "mean_absolute_difference_as_percent_of_the_mean_size": 4.3, "mean_absolute_difference_in_changes_between_members_as_percent_of_their_mean_size": 6.1}, "rev-vdW-DF2 against HSE06": {"on_each_member's_sign": {"agree": 16, "disagree": 1}, "on_each_pair's_order": {"agree": 122, "disagree": 4, "too_close_to_tell": 10}, "mean_difference": -0.219, "mean_absolute_difference_as_percent_of_the_mean_size": 17.3, "mean_absolute_difference_in_changes_between_members_as_percent_of_their_mean_size": 19.7}}}, {"quantity": "its charge with the Fermi level in mid-gap", "methods_and_checks": ["Each member is one guest atom in a supercell at one k-point, corrected for the cell's size, and usually by a larger cell in r²SCAN, which in narrow gaps has four. With VASP its structures were searched for in PBEsol and relaxed in r²SCAN, with rVV10 where that is named. The hybrids HSE06 and DD-RSH-CAM, in our DFT code, start mainly from those and from each other's, and r²SCAN's levels are set against HSE06's band edges, so the three aren't independent. Spin–orbit coupling is left out. Where an element has several sites, members may be on different ones. A value that isn't settled is left out, and the members' own records have further doubts. On 104 measured levels r²SCAN was 14% of the gap off on average, which passed our mark. It missed on 3d metals on a site and in Ge. On 105 measured levels HSE06 was 13% of the gap off on average, which passed our mark. It missed on 3d metals on a site, on interstitials and in Ge. On 98 measured levels DD-RSH-CAM was 16% of the gap off on average, which passed our mark. It missed on 3d metals on a site, on interstitials, in Ge, on single acceptors, on interstitial hydrogen and on 3d metals. The tests of the method as it's run here weren't blind: the calculation, and our rules for which values count, were refined after results on those cases had been seen, though nothing was fitted to them. In earlier blind tests against measurement, all three passed our mark on hydrogen and missed it on single donors, and r²SCAN passed it on 3d metals and missed it on single acceptors. In the tallies, a charge of 0 or two equal charges count as too close to tell."], "members": [{"member": "H", "r²SCAN": 0.0, "HSE06": 0.0, "DD-RSH-CAM": 0.0}, {"member": "B", "r²SCAN": -2.0, "HSE06": -2.0, "DD-RSH-CAM": -2.0}, {"member": "C", "r²SCAN": -1.0, "HSE06": -1.0, "DD-RSH-CAM": -1.0}, {"member": "N", "r²SCAN": 0.0, "HSE06": 0.0, "DD-RSH-CAM": 0.0}, {"member": "O", "HSE06": 1.0, "DD-RSH-CAM": 1.0}, {"member": "F", "r²SCAN": 0.0, "HSE06": 0.0, "DD-RSH-CAM": 0.0}, {"member": "Si", "r²SCAN": -1.0, "HSE06": -1.0, "DD-RSH-CAM": -1.0}, {"member": "P", "r²SCAN": 0.0, "HSE06": 0.0, "DD-RSH-CAM": 0.0}, {"member": "S", "r²SCAN": 1.0, "HSE06": 1.0}, {"member": "Cl", "r²SCAN": 2.0, "HSE06": 2.0, "DD-RSH-CAM": 2.0}, {"member": "Ge", "r²SCAN": -1.0, "HSE06": -1.0, "DD-RSH-CAM": -1.0}, {"member": "Se", "r²SCAN": 1.0, "HSE06": 1.0}, {"member": "Br", "r²SCAN": 2.0, "HSE06": 2.0, "DD-RSH-CAM": 2.0}, {"member": "Sn", "r²SCAN": -1.0, "HSE06": -1.0, "DD-RSH-CAM": -1.0}, {"member": "Sb", "r²SCAN": 0.0, "HSE06": 0.0}, {"member": "Te", "r²SCAN": 1.0, "HSE06": 1.0, "DD-RSH-CAM": 1.0}, {"member": "I", "r²SCAN": 2.0, "HSE06": 2.0, "DD-RSH-CAM": 2.0}, {"member": "Bi", "note": "It has no larger supercell.", "r²SCAN": 0.0, "HSE06": 0.0, "DD-RSH-CAM": 0.0}], "agreement": {"all methods": {"on_each_member's_sign": {"agree": 12, "disagree": 0, "too_close_to_tell": 6}, "on_each_pair's_order": {"agree": 122, "disagree": 0, "too_close_to_tell": 28}}, "r²SCAN against HSE06": {"on_each_member's_sign": {"agree": 11, "disagree": 0, "too_close_to_tell": 6}, "on_each_pair's_order": {"agree": 109, "disagree": 0, "too_close_to_tell": 27}, "mean_difference": 0.0, "mean_absolute_difference_as_percent_of_the_mean_size": 0.0, "mean_absolute_difference_in_changes_between_members_as_percent_of_their_mean_size": 0.0}, "DD-RSH-CAM against HSE06": {"on_each_member's_sign": {"agree": 10, "disagree": 0, "too_close_to_tell": 5}, "on_each_pair's_order": {"agree": 85, "disagree": 0, "too_close_to_tell": 20}, "mean_difference": 0.0, "mean_absolute_difference_as_percent_of_the_mean_size": 0.0, "mean_absolute_difference_in_changes_between_members_as_percent_of_their_mean_size": 0.0}}}, {"quantity": "the distance from the guest to its nearest atom at that charge, in Å", "methods_and_checks": ["It is VASP's, in the first supercell, after a search in PBEsol, and wasn't checked against measurement. Each functional relaxes from the last one's structure, and stops once it's predicted to gain under 8 meV more (16 in r²SCAN, after its first step), so distances may be a few hundredths of an Å off its own minimum, or still the last one's."], "members": [{"member": "H", "r²SCAN": 1.68}, {"member": "B", "r²SCAN": 2.08}, {"member": "C", "r²SCAN": 2.04}, {"member": "N", "r²SCAN": 2.04}, {"member": "F", "r²SCAN": 1.88}, {"member": "Si", "r²SCAN": 2.39}, {"member": "P", "r²SCAN": 2.4}, {"member": "S", "r²SCAN": 2.47}, {"member": "Cl", "r²SCAN": 2.59}, {"member": "Ge", "r²SCAN": 2.41}, {"member": "Se", "r²SCAN": 2.55}, {"member": "Br", "r²SCAN": 2.72}, {"member": "Sn", "r²SCAN": 2.54}, {"member": "Sb", "r²SCAN": 2.59}, {"member": "Te", "r²SCAN": 2.67}, {"member": "I", "r²SCAN": 2.81}, {"member": "Bi", "note": "It has no larger supercell.", "r²SCAN": 2.64}]}]}